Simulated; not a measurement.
{"formula": "Cs4NaHf3H2F19", "space_group": "P2_1/m", "property": "relaxed structure and formation energy", "method": {"name": "r²SCAN", "program": "dft", "known_error": "On oxides and halides in our tests, it missed measured formation enthalpies by 0.07 eV per atom and volumes by 1% on average. Its competing phases and elements may have used any of our builds. Put on one zero, their energies agreed within 0.13 meV per atom in nine of ten, but about one magnetic run in fifty ended in another state."}, "notes": ["A learned potential took the relaxation's first steps, and DFT finished it. No distortion of lower symmetry was looked for, except any that an order of spins or orbitals brings, so the crystal may be unstable against one.", "The values with spin–orbit coupling rest on a further run, with no atom moved. All the others leave it out.", "The hull is built from a list of measured and predicted phases of these elements, in the same method. Most of those were relaxed by a learned potential and then loosely by DFT, which in a few left the potential's cell as it was.", "In our tests the cohesive energies of 22 transition metals missed by 0.4 eV per atom on average, and a compound carries its elements' errors in proportion.", "A label such as Cs1 counts that element's sites, in the structure's order.", "Our list of phases has no other structure of this formula, so none was compared.", "The gap of a halide in r²SCAN is typically 25 to 35% too narrow, by our tests."], "structure": {"cell": {"a": 11.512, "b": 6.859, "c": 13.229, "beta": 110.25}, "sites": [["Cs", "2e", 0.0243, 0.25, 0.4278], ["Cs", "2e", 0.4685, 0.25, 0.0848], ["Cs", "2e", 0.6377, 0.25, 0.4234], ["Cs", "2e", 0.8549, 0.25, 0.0755], ["Na", "2e", 0.2356, 0.25, 0.2489], ["Hf", "2e", 0.2702, 0.25, 0.7522], ["Hf", "2e", 0.5826, 0.25, 0.7443], ["Hf", "2e", 0.905, 0.25, 0.7541], ["H", "2e", 0.1196, 0.25, 1.0008], ["H", "2e", 0.3672, 0.25, 0.4976], ["F", "2e", 0.0062, 0.25, 0.9192], ["F", "2e", 0.0947, 0.25, 0.7721], ["F", "2e", 0.196, 0.25, 0.0645], ["F", "2e", 0.2879, 0.25, 0.4373], ["F", "2e", 0.4807, 0.25, 0.5805], ["F", "2e", 0.5871, 0.25, 0.8968], ["F", "2e", 0.7167, 0.25, 0.6559], ["F", "2e", 0.7792, 0.25, 0.8413], ["F", "2e", 0.9041, 0.25, 0.6025], ["F", "4f", 0.0848, 0.0401, 0.2401], ["F", "4f", 0.1808, 0.0516, 0.6391], ["F", "4f", 0.3038, 0.0531, 0.8722], ["F", "4f", 0.3769, 0.0327, 0.2602], ["F", "4f", 0.4161, 0.08, 0.7347]], "relaxed_in": "r²SCAN", "before_relaxation": {"source": "a calculated one from the Materials Project", "space_group": "P2_1/m", "cell": {"a": 11.63, "b": 6.984, "c": 13.47, "beta": 110.67}, "sites": [["Cs", "2e", 0.024, 0.25, 0.4281], ["Cs", "2e", 0.4701, 0.25, 0.0837], ["Cs", "2e", 0.6372, 0.25, 0.4241], ["Cs", "2e", 0.8562, 0.25, 0.0732], ["Na", "2e", 0.2363, 0.25, 0.2495], ["Hf", "2e", 0.2699, 0.25, 0.751], ["Hf", "2e", 0.584, 0.25, 0.7455], ["Hf", "2e", 0.9056, 0.25, 0.7525], ["H", "2e", 0.1239, 0.25, 0.996], ["H", "2e", 0.3689, 0.25, 0.502], ["F", "2e", 0.0116, 0.25, 0.9159], ["F", "2e", 0.0931, 0.25, 0.7664], ["F", "2e", 0.2008, 0.25, 0.0612], ["F", "2e", 0.2891, 0.25, 0.44], ["F", "2e", 0.4805, 0.25, 0.5832], ["F", "2e", 0.5928, 0.25, 0.8968], ["F", "2e", 0.7165, 0.25, 0.6568], ["F", "2e", 0.7832, 0.25, 0.8405], ["F", "2e", 0.9, 0.25, 0.6016], ["F", "4f", 0.0847, 0.0364, 0.2412], ["F", "4f", 0.1826, 0.0539, 0.6383], ["F", "4f", 0.3013, 0.0552, 0.8692], ["F", "4f", 0.3762, 0.0287, 0.259], ["F", "4f", 0.4174, 0.0823, 0.7367]]}}, "values": {"formation_energy_eV_per_atom": -3.477, "energy_above_hull_meV_per_atom": 0, "cohesive_energy_eV_per_atom": 5.0, "band_gap_eV": 7.85, "gap_is_direct": true, "least_direct_gap_eV": 7.85, "density_g_per_cm3": 4.92, "volume_Å3_per_atom": 16.9, "magnetic_order": "none", "formation_energy_with_spin_orbit_eV_per_atom": -3.475, "band_gap_with_spin_orbit_eV": 7.85, "least_direct_gap_with_spin_orbit_eV": 7.85, "dimensions_of_bonding": 3, "is_polar": false, "nearest_neighbours_Å": {"H–F": 0.98, "Hf–F": 1.99, "Na–F": 2.17, "Cs–F": 2.89}, "neighbours": {"Cs1": "10 F (8 at 2.99 to 3.15 and 2 at 3.58 Å) [3 more F at 4.26 to 4.34 Å]", "Cs2": "12 F at 3.05 to 3.51 Å", "Cs3": "11 F at 2.89 to 3.68 Å [2 more F at 3.85 Å]", "Cs4": "7 F at 2.91 to 3.17 Å [4 more F at 3.77 to 3.84 Å]", "Na": "6 F at 2.17 to 2.35 Å [NaF₆ octahedron, angles 81 to 96°]", "Hf1 and Hf3": "7 F at 1.99 to 2.14 Å", "Hf2": "8 F at 2.00 to 2.24 Å [distorted HfF₈ triangular dodecahedron]", "H1 and H2": "1 F at 0.98 to 0.99 Å, facing 1 F at 1.38 to 1.39 Å (F–H···F 174 to 178°)", "F1": "1 H at 1.38 Å (bonded to another atom), 1 Hf at 2.09 Å and 1 Cs at 3.13 Å", "F2": "2 Hf at 2.11 and 2.13 Å (167° apart)", "F3 and F4": "1 H at 0.98 to 0.99 Å, 1 Na at 2.32 to 2.35 Å and 1 Cs at 2.99 to 3.05 Å", "F5": "1 H at 1.39 Å (bonded to another atom), 1 Hf at 2.08 Å and 3 Cs (1 at 3.19 and 2 at 3.68 Å)", "F6": "1 Hf at 2.00 Å and 4 Cs (1 at 3.17, 1 at 3.22 and 2 at 3.51 Å)", "F7 and F8": "2 Hf at 2.11 to 2.24 Å (115 to 116° apart) and 1 Cs at 2.89 to 2.91 Å", "F9": "1 Hf at 2.00 Å and 4 Cs (1 at 3.08, 1 at 3.16 and 2 at 3.58 Å)", "F10 and F13": "1 Hf at 1.99 to 2.00 Å, 1 Na at 2.17 to 2.23 Å and 2 Cs at 3.14 to 3.38 Å", "F11 and F12": "1 Hf at 2.02 Å and 3 Cs at 3.00 to 3.24 Å", "F14": "2 Hf at 2.12 and 2.21 Å (114° apart) and 2 Cs at 3.00 and 3.22 Å"}, "shortest_distances_of_other_pairs_Å": {"Hf–Hf": 3.63, "Na–Hf": 3.79, "Cs–Na": 3.94}, "lowest_mixture_of_other_formulas": [{"formula": "CsHfF5", "space_group": "Cmce", "share_of_atoms": 0.451, "formation_energy_eV_per_atom": -3.868, "structure_is_by_analogy": true}, {"formula": "Cs2HfF6", "space_group": "P-3m1", "share_of_atoms": 0.228, "formation_energy_eV_per_atom": -3.718, "structure_is_from": "the Materials Project"}, {"formula": "CsH3F4", "space_group": "R-3c", "share_of_atoms": 0.184, "formation_energy_eV_per_atom": -2.081, "structure_is_by_analogy": true}, {"formula": "Na5Hf2F13", "space_group": "C2/m", "share_of_atoms": 0.138, "formation_energy_eV_per_atom": -3.606, "structure_is_from": "the Materials Project"}], "energy_above_that_mixture_meV_per_atom": -8}, "notes_on_the_results": {"notes": ["Through its 6 F, Na shares corners with 4 Hf. Through its 7 F, Hf1 shares an edge with 1 Hf, and a corner with 1 Hf. Through its 8 F, Hf2 shares edges with 2 Hf, and corners with 2 Na. Through its 7 F, Hf3 shares an edge with 1 Hf, and corners with 2 Na and 1 Hf. That count leaves out Cs.", "The formation energy is relative to bcc Cs, bcc Na, hcp Hf, H₂ molecules and F₂ molecules.", "The relaxed crystal is itself among the listed phases, one from the Materials Project, and the Materials Project or the COD lists a sample in its space group.", "No moments survive from a start with parallel spins.", "The band gap is direct, at Γ."]}, "run_times": {"relaxation_and_ground_state": ["The learned potential PET-MAD, first guess at the structure, which DFT may not use (58 atoms): 19 s on 4 vCPUs (Intel Xeon).", "r²SCAN single point, 3 runs (58 atoms): from 10 s (9 k-points) to 20 s (50 k-points) on 16 vCPUs, summing to 49 s.", "r²SCAN relaxation (58 atoms, 12 k-points, 5 steps): 40 s on 16 vCPUs (Intel Xeon).", "r²SCAN single point with band energies, 2 runs (58 atoms, 12 k-points): 21 s (bands at 20 k-points) and 96 s (bands at 56 k-points) on 16 vCPUs.", "r²SCAN+SOC single point with band energies (58 atoms, 9 k-points, bands at 12 k-points): 49 s on 16 vCPUs (AMD EPYC).", "Together these used 69 vCPU-minutes."]}}